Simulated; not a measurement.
{"formula": "AgTe2", "space_group": "Pa-3", "property": "plasma frequency and Fermi velocity", "method": {"name": "r²SCAN+rVV10", "program": "The DFT code and BoltzTraP2 26.3.1", "known_error": "In our tests on 28 metals, its plasma frequencies missed the measured ones by 13% in the median and were mostly too high, most of all in the magnets Fe and FeSn, at 1.7 and 2.6 times the measured."}, "notes": ["BoltzTraP2 interpolated the bands from 119 irreducible k-points. The sums over the Fermi surface are at 300 K, without spin–orbit coupling. The plasma frequency is Drude's, unscreened. All electrons are taken to have one mean free path λ, which isn't calculated. Correlations that make electrons heavier are left out."], "caution": "The crystal's structure or ground state is in some doubt; see the notes after the results.", "values": {"plasma_frequency_eV": 3.43, "rms_fermi_velocity_1e5_m_per_s": 4.66, "resistivity_times_mean_free_path_1e-16_ohm_m2": 20.0}, "structure": {"cell": {"a": 6.96}, "sites": [["Ag", "4a", 0, 0, 0], ["Te", "8c", 0.3872, 0.3872, 0.3872]], "relaxed_in": "r²SCAN+rVV10", "starting_structure": "a calculated one, made by putting other elements into a structure from the Materials Project or the Crystallography Open Database and relaxing it with the learned potential PET-OMat"}, "ground_state": {"method": "r²SCAN+rVV10", "program": "dft", "energy_above_hull_meV_per_atom": 10, "magnetic_order": "none"}, "notes_on_the_results": {"notes": ["On their own k-mesh, these sums have 0.58 states per eV and atom at the Fermi level.", "The remaining notes are on the crystal's structure and ground state.", "Only estimates put some other structures of this formula higher, so one may still be lower. They rest partly on a stored DFT result in the DFT code's r²SCAN, shifted by a fit to the scale of the DFT code's r²SCAN+rVV10, and partly on a structure that a learned potential relaxed, and DFT didn't."]}, "run_times": {"this_property": ["r²SCAN+rVV10 single point with band energies (12 atoms, 128 k-points, bands at 22 k-points): 28 s on 4 vCPUs (Intel Xeon).", "r²SCAN+rVV10 single point with band energies, 4 runs (12 atoms, 128 k-points): from 6 s (bands at 48 k-points) to 47 s (bands at 320 k-points) on 16 vCPUs, summing to 92 s.", "BoltzTraP2, band interpolation and Boltzmann transport, 3 runs (12 atoms, 5 bands): from 4 s (22 irreducible k-points) to 6 s (48 irreducible k-points) on 4 vCPUs (AMD EPYC), summing to 15 s.", "Together these used 27 vCPU-minutes."]}}